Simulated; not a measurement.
{"material": "amorphous Y₂O₃ on Ge", "family": "amorphous insulators on silicon, germanium and other cubic channels", "design": {"channel": "Ge", "host": "Y", "guest": null, "share": 0.3, "nitrogen": 0}, "what": "one periodic stack of amorphous Y₂O₃ and Ge(001), with two interfaces", "formula": "Y48Ge88O88", "method": "A stack is periodic, with two abrupt interfaces on Ge(001), and has no native oxide, interlayer, hydrogen or fixed charge. The insulator has just enough extra anions to take the electrons of the faces' cut bonds. The insulator was melted and quenched between the faces by the learned potential PET-MAD, with every mass set to 25 u, under restraints that keep the channel whole, its back bonds free of anions, the anions apart and the film unpolarised. Then r²SCAN relaxed it for up to about eight steps at one k-point, with the channel's inner planes held, and lined up the two sides by the potentials at their atoms. The insulator's edges are medians over 6 cells of the glass alone, which PET-MAD quenched and r²SCAN relaxed. They are from PBE0 with 1/ε∞ of exact exchange, in one snapshot of PET-MAD's zero-point and 300 K vibrations. The channel's edges are HSE06's at r²SCAN's lattice, with the valence edge raised as spin–orbit coupling raises r²SCAN's. The code is our DFT code, but for the channel's lattice and spin–orbit shift and the glass's ε∞, which are VASP's.", "check_against_measurements": {"summary": "This method failed its check, against internal photoemission from one group on 12 channels and photoemission from seven groups on silicon. Between channels, a change in the insulator's conduction edge over the channel's valence edge was 0.68 eV off (root mean square), where 0.5 was allowed and predicting no change gives 0.70. A change of insulator was 0.69 eV off for electrons, against 0.64, and 0.87 for holes, against 0.92. Without silica, both were about twice as far off as predicting no change. Against internal photoemission, the conduction edges of insulators other than silica lay 0.5 eV too low on silicon, on average, and 0.5 eV too high on germanium. Barriers for holes were 0.7 eV too high on average, and Al₂O₃'s and HfO₂'s on silicon 0.9 to 2.3 eV too high. Nine of the alloy channels weren't compared, SiGe among them. The channel's gap, which the barrier for electrons subtracts, is unchecked, as are the density, the permittivity and the bonds.", "properties": {}}, "caveats": ["The potential feels no long-range field, and it sets where the ions near the interface end up, and so the interface's dipole. Melting eight pairs again in r²SCAN moved their mean barriers by up to 0.7 eV, and the standard errors leave that out.", "A stack has a gap if r²SCAN gives it over 0.3 eV at its one k-point. The others are averaged in, and the mean is unsound if they are the majority.", "By our own rule, a cell is partly crystallised if its cations' strongest Bragg peak is over half a perfect crystal's. Glassy ones have 0.15 to 0.4 of it, and some lie between.", "The hybrid's gaps of these glasses can miss those of real films by about 2 eV either way. Silica's is 9.9 eV against a measured 8.9 (Afanas'ev and Stesmans, 2000)."], "this_stack": {"electron_barrier_ev": 1.879, "hole_barrier_ev": 2.967, "r2scan_gap_at_one_k_point_ev": 0.237}, "mean_of_all_stacks": {"electron_barrier_ev": 2.409, "hole_barrier_ev": 2.436, "percent_with_a_gap": 90.0}, "partly_crystallised": false, "strongest_bragg_peak_of_the_cations": 0.284, "mean_atom_of_the_channel_faces": {"bonds_to_insulator_anions": 2.125, "bonds_to_insulator_cations": 0.0, "bonds_along_the_face": 0.0, "share_with_under_four_bonds": 0.0}, "largest_force_left_ev_angstrom": 0.114, "quench_ps": 13.8, "structure_from_learned_potential": {"lattice_angstrom": [[11.361, 0.0, 0.0], [0.0, 11.361, 0.0], [0.0, 0.0, 32.563]], "sites_fractional": [["Ge", 0.0033, 0.9928, 0.4372], ["Ge", 0.2832, 0.2549, 0.433], ["Ge", 0.027, 0.5052, 0.4382], ["Ge", 0.221, 0.7349, 0.4355], ["Ge", 0.5099, 0.0169, 0.4363], ["Ge", 0.7116, 0.245, 0.4241], ["Ge", 0.4496, 0.5421, 0.4662], ["Ge", 0.7769, 0.7763, 0.4418], ["Ge", 0.1386, 0.3729, 0.3926], ["Ge", 0.3847, 0.1227, 0.3875], ["Ge", 0.1226, 0.8746, 0.3899], ["Ge", 0.372, 0.6158, 0.3978], ["Ge", 0.5903, 0.3983, 0.3927], ["Ge", 0.8774, 0.1299, 0.395], ["Ge", 0.6295, 0.8743, 0.3968], ["Ge", 0.8723, 0.6179, 0.3976], ["Ge", 0.0029, 0.2526, 0.3505], ["Ge", 0.2505, 0.9993, 0.3485], ["Ge", 0.9938, 0.7446, 0.35], ["Ge", 0.2525, 0.501, 0.3489], ["Ge", 0.5035, 0.2543, 0.3462], ["Ge", 0.7527, 0.0003, 0.3508], ["Ge", 0.5, 0.7471, 0.3534], ["Ge", 0.7449, 0.4956, 0.3511], ["Ge", 0.125, 0.125, 0.3053], ["Ge", 0.375, 0.375, 0.3053], ["Ge", 0.125, 0.625, 0.3053], ["Ge", 0.375, 0.875, 0.3053], ["Ge", 0.625, 0.125, 0.3053], ["Ge", 0.875, 0.375, 0.3053], ["Ge", 0.625, 0.625, 0.3053], ["Ge", 0.875, 0.875, 0.3053], ["Ge", 0.0, 0.0, 0.2617], ["Ge", 0.25, 0.25, 0.2617], ["Ge", 0.0, 0.5, 0.2617], ["Ge", 0.25, 0.75, 0.2617], ["Ge", 0.5, 0.0, 0.2617], ["Ge", 0.75, 0.25, 0.2617], ["Ge", 0.5, 0.5, 0.2617], ["Ge", 0.75, 0.75, 0.2617], ["Ge", 0.125, 0.375, 0.2181], ["Ge", 0.375, 0.125, 0.2181], ["Ge", 0.125, 0.875, 0.2181], ["Ge", 0.375, 0.625, 0.2181], ["Ge", 0.625, 0.375, 0.2181], ["Ge", 0.875, 0.125, 0.2181], ["Ge", 0.625, 0.875, 0.2181], ["Ge", 0.875, 0.625, 0.2181], ["Ge", 0.0, 0.25, 0.1744], ["Ge", 0.25, 0.0, 0.1744], ["Ge", 0.0, 0.75, 0.1744], ["Ge", 0.25, 0.5, 0.1744], ["Ge", 0.5, 0.25, 0.1744], ["Ge", 0.75, 0.0, 0.1744], ["Ge", 0.5, 0.75, 0.1744], ["Ge", 0.75, 0.5, 0.1744], ["Ge", 0.125, 0.125, 0.1308], ["Ge", 0.375, 0.375, 0.1308], ["Ge", 0.125, 0.625, 0.1308], ["Ge", 0.375, 0.875, 0.1308], ["Ge", 0.625, 0.125, 0.1308], ["Ge", 0.875, 0.375, 0.1308], ["Ge", 0.625, 0.625, 0.1308], ["Ge", 0.875, 0.875, 0.1308], ["Ge", 0.0114, 0.9921, 0.0861], ["Ge", 0.2563, 0.2415, 0.0876], ["Ge", 0.0022, 0.5005, 0.0893], ["Ge", 0.2519, 0.751, 0.0812], ["Ge", 0.5011, 0.0021, 0.0861], ["Ge", 0.7441, 0.2492, 0.0866], ["Ge", 0.5021, 0.4976, 0.0843], ["Ge", 0.7487, 0.7502, 0.0862], ["Ge", 0.129, 0.3718, 0.0494], ["Ge", 0.3791, 0.1214, 0.0399], ["Ge", 0.137, 0.8831, 0.0335], ["Ge", 0.3796, 0.6165, 0.0356], ["Ge", 0.6168, 0.3648, 0.0387], ["Ge", 0.8756, 0.1174, 0.049], ["Ge", 0.6351, 0.8899, 0.0422], ["Ge", 0.8801, 0.6241, 0.0459], ["Ge", 0.9844, 0.2592, 0.0113], ["Ge", 0.284, 0.9976, 0.9859], ["Ge", 0.9823, 0.7634, 0.9985], ["Ge", 0.2554, 0.4668, 1.0], ["Ge", 0.4817, 0.2512, 0.9905], ["Ge", 0.7864, 0.9886, 0.998], ["Ge", 0.5195, 0.8155, 0.9853], ["Ge", 0.7694, 0.4813, 0.0043], ["O", 0.6691, 0.1096, 0.8547], ["O", 0.6679, 0.6367, 0.8771], ["O", 0.9228, 0.5861, 0.8821], ["O", 0.164, 0.4739, 0.9551], ["Y", 0.409, 0.4974, 0.5667], ["Y", 0.7695, 0.4802, 0.8516], ["Y", 0.6504, 0.9753, 0.9016], ["Y", 0.6651, 0.6134, 0.5215], ["O", 0.4149, 0.156, 0.8113], ["O", 0.0157, 0.4321, 0.4863], ["O", 0.9432, 0.9845, 0.5775], ["Y", 0.8823, 0.2007, 0.9165], ["Y", 0.3175, 0.79, 0.6213], ["O", 0.3452, 0.5902, 0.5058], ["O", 0.994, 0.5515, 0.638], ["O", 0.3332, 0.1055, 0.6529], ["Y", 0.1611, 0.6252, 0.5317], ["Y", 0.971, 0.4857, 0.937], ["O", 0.9909, 0.2502, 0.5496], ["O", 0.1175, 0.9383, 0.7694], ["O", 0.9974, 0.6912, 0.9493], ["O", 0.9249, 0.8147, 0.7001], ["O", 0.7438, 0.3277, 0.4683], ["O", 0.5423, 0.6757, 0.47], ["O", 0.1717, 0.6071, 0.8429], ["Y", 0.2459, 0.9992, 0.5087], ["O", 0.3488, 0.3457, 0.9783], ["O", 0.7656, 0.0624, 0.9503], ["O", 0.151, 0.7704, 0.653], ["O", 0.3986, 0.6549, 0.8849], ["Y", 0.2897, 0.5076, 0.7505], ["O", 0.2505, 0.7996, 0.4842], ["O", 0.1539, 0.8899, 0.8748], ["O", 0.6545, 0.3474, 0.8227], ["O", 0.4644, 0.8394, 0.6652], ["O", 0.5609, 0.2186, 0.6589], ["O", 0.5243, 0.6655, 0.5601], ["O", 0.889, 0.8868, 0.4503], ["O", 0.0328, 0.1874, 0.9662], ["Y", 0.8555, 0.3493, 0.5216], ["O", 0.6636, 0.6892, 0.7153], ["O", 0.1325, 0.6422, 0.754], ["Y", 0.0838, 0.7191, 0.8847], ["O", 0.8063, 0.6102, 0.7998], ["O", 0.1343, 0.4049, 0.788], ["O", 0.6493, 0.468, 0.6317], ["O", 0.6058, 0.828, 0.7941], ["Y", 0.8157, 0.5658, 0.6163], ["O", 0.2607, 0.0797, 0.9396], ["O", 0.356, 0.3995, 0.63], ["O", 0.4693, 0.6633, 0.9898], ["O", 0.8004, 0.51, 0.5533], ["O", 0.7107, 0.2425, 0.5448], ["Y", 0.6584, 0.2882, 0.6063], ["O", 0.024, 0.3336, 0.903], ["O", 0.369, 0.6948, 0.7804], ["O", 0.6876, 0.0062, 0.6874], ["Y", 0.085, 0.2819, 0.8399], ["O", 0.7687, 0.7604, 0.4967], ["O", 0.168, 0.1059, 0.8312], ["O", 0.4811, 0.3018, 0.5655], ["O", 0.8671, 0.9772, 0.7882], ["O", 0.8847, 0.3712, 0.9862], ["Y", 0.0183, 0.9781, 0.8323], ["O", 0.6132, 0.7986, 0.9415], ["Y", 0.1976, 0.7776, 0.7957], ["O", 0.4309, 0.9865, 0.741], ["Y", 0.5612, 0.2724, 0.5049], ["Y", 0.2432, 0.2482, 0.6874], ["Y", 0.4898, 0.0291, 0.68], ["O", 0.7613, 0.3388, 0.9012], ["Y", 0.5004, 0.4264, 0.6775], ["O", 0.3962, 0.897, 0.9669], ["O", 0.5266, 0.1906, 0.9436], ["O", 0.3834, 0.3299, 0.7242], ["Y", 0.269, 0.0655, 0.7732], ["Y", 0.9758, 0.1568, 0.6111], ["O", 0.0025, 0.0227, 0.66], ["Y", 0.1487, 0.2896, 0.5178], ["Y", 0.9266, 0.8765, 0.5247], ["O", 0.8203, 0.239, 0.6398], ["O", 0.0336, 0.7515, 0.5546], ["O", 0.1565, 0.4293, 0.6967], ["Y", 0.7434, 0.5359, 0.7426], ["O", 0.8862, 0.1943, 0.74], ["O", 0.274, 0.6252, 0.5909], ["O", 0.7958, 0.8672, 0.8762], ["Y", 0.586, 0.2747, 0.8844], ["Y", 0.5368, 0.5922, 0.923], ["O", 0.6408, 0.1528, 0.7643], ["O", 0.9985, 0.7689, 0.8248], ["Y", 0.4289, 0.7814, 0.5159], ["Y", 0.7241, 0.1951, 0.7003], ["Y", 0.3344, 0.2172, 0.5996], ["O", 0.207, 0.436, 0.5553], ["O", 0.7544, 0.5557, 0.9564], ["Y", 0.4657, 0.7665, 0.8362], ["O", 0.5434, 0.4654, 0.5035], ["Y", 0.7948, 0.1928, 0.8053], ["Y", 0.7959, 0.722, 0.92], ["O", 0.1448, 0.2664, 0.6267], ["O", 0.815, 0.7562, 0.6224], ["Y", 0.1972, 0.2717, 0.9361], ["O", 0.935, 0.1441, 0.8555], ["O", 0.9111, 0.3724, 0.8107], ["O", 0.245, 0.1476, 0.548], ["O", 0.9276, 0.5163, 0.7311], ["Y", 0.0409, 0.6538, 0.6957], ["O", 0.1354, 0.1682, 0.7338], ["O", 0.3679, 0.3346, 0.4697], ["O", 0.6413, 0.382, 0.726], ["Y", 0.9832, 0.012, 0.7266], ["Y", 0.794, 0.8054, 0.8115], ["Y", 0.0069, 0.5627, 0.8014], ["O", 0.1963, 0.1613, 0.4646], ["Y", 0.5441, 0.0189, 0.7991], ["Y", 0.9936, 0.8548, 0.625], ["O", 0.116, 0.6284, 0.4578], ["Y", 0.0173, 0.3419, 0.7389], ["O", 0.6067, 0.139, 0.452], ["O", 0.4897, 0.9394, 0.87], ["Y", 0.7436, 0.8278, 0.679], ["Y", 0.5104, 0.3064, 0.777], ["Y", 0.3039, 0.0151, 0.8718], ["O", 0.333, 0.9096, 0.8148], ["O", 0.3231, 0.8804, 0.5609], ["Y", 0.479, 0.75, 0.7272], ["O", 0.4041, 0.4508, 0.8013], ["O", 0.056, 0.9841, 0.4889], ["O", 0.4146, 0.5828, 0.7037], ["O", 0.4864, 0.43, 0.8973], ["O", 0.2486, 0.3117, 0.8762], ["O", 0.4389, 0.9717, 0.4825], ["Y", 0.1644, 0.4613, 0.6253], ["O", 0.8618, 0.8559, 0.9784], ["Y", 0.3288, 0.4828, 0.859]]}, "structure_after_r2scan": {"lattice_angstrom": [[11.361, 0.0, 0.0], [0.0, 11.361, 0.0], [0.0, 0.0, 32.563]], "sites_fractional": [["Ge", 0.9936, 0.9973, 0.4359], ["Ge", 0.274, 0.2524, 0.4337], ["Ge", 0.021, 0.5099, 0.4376], ["Ge", 0.2092, 0.7401, 0.437], ["Ge", 0.5047, 0.0226, 0.4367], ["Ge", 0.7041, 0.2499, 0.4247], ["Ge", 0.4424, 0.5625, 0.4673], ["Ge", 0.7725, 0.7785, 0.4403], ["Ge", 0.1358, 0.3772, 0.3934], ["Ge", 0.3798, 0.1253, 0.3876], ["Ge", 0.1166, 0.8795, 0.39], ["Ge", 0.3629, 0.6262, 0.3988], ["Ge", 0.5859, 0.4001, 0.3911], ["Ge", 0.8713, 0.1365, 0.3951], ["Ge", 0.6237, 0.8777, 0.3975], ["Ge", 0.868, 0.6193, 0.3971], ["Ge", 0.0022, 0.2535, 0.3502], ["Ge", 0.2492, 0.9986, 0.3478], ["Ge", 0.9927, 0.7443, 0.3496], ["Ge", 0.2527, 0.5015, 0.3491], ["Ge", 0.5027, 0.2531, 0.3456], ["Ge", 0.7513, 0.0007, 0.3508], ["Ge", 0.4985, 0.748, 0.3528], ["Ge", 0.7432, 0.4936, 0.3498], ["Ge", 0.125, 0.125, 0.3053], ["Ge", 0.375, 0.375, 0.3053], ["Ge", 0.125, 0.625, 0.3053], ["Ge", 0.375, 0.875, 0.3053], ["Ge", 0.625, 0.125, 0.3053], ["Ge", 0.875, 0.375, 0.3053], ["Ge", 0.625, 0.625, 0.3053], ["Ge", 0.875, 0.875, 0.3053], ["Ge", 0.0, 0.0, 0.2617], ["Ge", 0.25, 0.25, 0.2617], ["Ge", 0.0, 0.5, 0.2617], ["Ge", 0.25, 0.75, 0.2617], ["Ge", 0.5, 0.0, 0.2617], ["Ge", 0.75, 0.25, 0.2617], ["Ge", 0.5, 0.5, 0.2617], ["Ge", 0.75, 0.75, 0.2617], ["Ge", 0.125, 0.375, 0.2181], ["Ge", 0.375, 0.125, 0.2181], ["Ge", 0.125, 0.875, 0.2181], ["Ge", 0.375, 0.625, 0.2181], ["Ge", 0.625, 0.375, 0.2181], ["Ge", 0.875, 0.125, 0.2181], ["Ge", 0.625, 0.875, 0.2181], ["Ge", 0.875, 0.625, 0.2181], ["Ge", 0.0, 0.25, 0.1744], ["Ge", 0.25, 0.0, 0.1744], ["Ge", 0.0, 0.75, 0.1744], ["Ge", 0.25, 0.5, 0.1744], ["Ge", 0.5, 0.25, 0.1744], ["Ge", 0.75, 0.0, 0.1744], ["Ge", 0.5, 0.75, 0.1744], ["Ge", 0.75, 0.5, 0.1744], ["Ge", 0.125, 0.125, 0.1308], ["Ge", 0.375, 0.375, 0.1308], ["Ge", 0.125, 0.625, 0.1308], ["Ge", 0.375, 0.875, 0.1308], ["Ge", 0.625, 0.125, 0.1308], ["Ge", 0.875, 0.375, 0.1308], ["Ge", 0.625, 0.625, 0.1308], ["Ge", 0.875, 0.875, 0.1308], ["Ge", 0.0085, 0.995, 0.0864], ["Ge", 0.256, 0.2424, 0.0878], ["Ge", 0.0014, 0.5017, 0.0898], ["Ge", 0.2499, 0.7533, 0.0806], ["Ge", 0.4987, 0.0045, 0.0866], ["Ge", 0.7416, 0.2519, 0.0866], ["Ge", 0.5014, 0.4979, 0.084], ["Ge", 0.7485, 0.7513, 0.0863], ["Ge", 0.1301, 0.3742, 0.0501], ["Ge", 0.3789, 0.1253, 0.04], ["Ge", 0.1406, 0.8936, 0.0341], ["Ge", 0.384, 0.6249, 0.0363], ["Ge", 0.6177, 0.369, 0.0374], ["Ge", 0.8759, 0.1238, 0.0496], ["Ge", 0.6325, 0.8923, 0.0433], ["Ge", 0.8829, 0.6281, 0.0458], ["Ge", 0.9859, 0.263, 0.0111], ["Ge", 0.2838, 0.0078, 0.9838], ["Ge", 0.9829, 0.774, 0.0], ["Ge", 0.2601, 0.472, 0.0026], ["Ge", 0.4806, 0.2549, 0.9893], ["Ge", 0.784, 0.9951, 0.9993], ["Ge", 0.5188, 0.821, 0.986], ["Ge", 0.7729, 0.4857, 0.0045], ["O", 0.6689, 0.1158, 0.8543], ["O", 0.6664, 0.645, 0.8788], ["O", 0.923, 0.5985, 0.8833], ["O", 0.165, 0.4835, 0.9585], ["Y", 0.4007, 0.5082, 0.5678], ["Y", 0.765, 0.4882, 0.8538], ["Y", 0.6476, 0.9867, 0.9027], ["Y", 0.6572, 0.6222, 0.5222], ["O", 0.429, 0.1805, 0.8267], ["O", 0.0011, 0.4333, 0.4846], ["O", 0.929, 0.993, 0.5761], ["Y", 0.8729, 0.2159, 0.9179], ["Y", 0.3045, 0.802, 0.623], ["O", 0.3384, 0.6038, 0.5079], ["O", 0.9811, 0.5631, 0.6396], ["O", 0.3242, 0.1207, 0.6503], ["Y", 0.1561, 0.6401, 0.5329], ["Y", 0.9744, 0.5034, 0.9397], ["O", 0.9799, 0.2622, 0.5497], ["O", 0.1149, 0.9584, 0.7704], ["O", 0.0023, 0.7078, 0.9497], ["O", 0.9175, 0.827, 0.7065], ["O", 0.7318, 0.3356, 0.4687], ["O", 0.5349, 0.6933, 0.4718], ["O", 0.1676, 0.6229, 0.8431], ["Y", 0.2331, 0.0081, 0.5074], ["O", 0.3487, 0.3509, 0.9791], ["O", 0.7638, 0.07, 0.9518], ["O", 0.1376, 0.7835, 0.6535], ["O", 0.3979, 0.668, 0.8834], ["Y", 0.2796, 0.5168, 0.7506], ["O", 0.2392, 0.806, 0.4859], ["O", 0.1632, 0.8994, 0.8687], ["O", 0.6499, 0.3639, 0.8203], ["O", 0.4396, 0.8559, 0.6714], ["O", 0.5538, 0.2316, 0.6605], ["O", 0.5185, 0.678, 0.5613], ["O", 0.8779, 0.894, 0.4494], ["O", 0.0321, 0.1931, 0.9657], ["Y", 0.8427, 0.3587, 0.522], ["O", 0.66, 0.6932, 0.7149], ["O", 0.1265, 0.6594, 0.755], ["Y", 0.0818, 0.7358, 0.8846], ["O", 0.801, 0.6248, 0.8018], ["O", 0.1283, 0.4197, 0.7886], ["O", 0.6325, 0.4773, 0.6303], ["O", 0.6038, 0.8452, 0.7933], ["Y", 0.802, 0.5751, 0.6185], ["O", 0.2638, 0.0924, 0.9375], ["O", 0.3421, 0.4071, 0.6315], ["O", 0.4681, 0.6691, 0.988], ["O", 0.7896, 0.5186, 0.5556], ["O", 0.6965, 0.2531, 0.5448], ["Y", 0.6458, 0.2978, 0.6057], ["O", 0.0158, 0.3491, 0.9053], ["O", 0.3656, 0.7095, 0.7805], ["O", 0.6743, 0.0166, 0.6893], ["Y", 0.0766, 0.3009, 0.8422], ["O", 0.7679, 0.7591, 0.4955], ["O", 0.1655, 0.1272, 0.8326], ["O", 0.4677, 0.3135, 0.5654], ["O", 0.8663, 0.9943, 0.7893], ["O", 0.886, 0.375, 0.9857], ["Y", 0.0167, 0.9953, 0.833], ["O", 0.6147, 0.808, 0.9427], ["Y", 0.1961, 0.7971, 0.7965], ["O", 0.422, 0.0683, 0.7425], ["Y", 0.5465, 0.2841, 0.5035], ["Y", 0.236, 0.2619, 0.6863], ["Y", 0.4779, 0.0492, 0.6806], ["O", 0.7467, 0.3412, 0.8987], ["Y", 0.4914, 0.4326, 0.6773], ["O", 0.4001, 0.9079, 0.9674], ["O", 0.5207, 0.1982, 0.9413], ["O", 0.3719, 0.3433, 0.725], ["Y", 0.2565, 0.0916, 0.7743], ["Y", 0.9632, 0.1664, 0.6101], ["O", 0.9824, 0.0303, 0.6597], ["Y", 0.1362, 0.2992, 0.5155], ["Y", 0.9168, 0.8832, 0.5231], ["O", 0.8089, 0.2506, 0.6392], ["O", 0.0258, 0.7644, 0.5562], ["O", 0.147, 0.4433, 0.6973], ["Y", 0.7359, 0.5432, 0.7463], ["O", 0.88, 0.2088, 0.7403], ["O", 0.2639, 0.6343, 0.593], ["O", 0.7916, 0.8774, 0.8771], ["Y", 0.5645, 0.2784, 0.8787], ["Y", 0.5312, 0.6011, 0.9224], ["O", 0.6408, 0.1674, 0.7659], ["O", 0.9938, 0.7847, 0.8252], ["Y", 0.4209, 0.7954, 0.5175], ["Y", 0.717, 0.2066, 0.7009], ["Y", 0.3151, 0.2308, 0.5971], ["O", 0.1985, 0.4439, 0.5552], ["O", 0.763, 0.5611, 0.9565], ["Y", 0.4647, 0.7817, 0.8354], ["O", 0.5332, 0.4777, 0.5033], ["Y", 0.7911, 0.2063, 0.8066], ["Y", 0.794, 0.7316, 0.9208], ["O", 0.1305, 0.278, 0.6274], ["O", 0.8078, 0.7654, 0.6265], ["Y", 0.193, 0.2841, 0.9371], ["O", 0.9332, 0.1595, 0.8571], ["O", 0.9061, 0.387, 0.8116], ["O", 0.224, 0.1542, 0.5475], ["O", 0.9187, 0.5298, 0.7327], ["Y", 0.0309, 0.6671, 0.6971], ["O", 0.1256, 0.1837, 0.7329], ["O", 0.3566, 0.3191, 0.4736], ["O", 0.6327, 0.3928, 0.7257], ["Y", 0.9771, 0.0267, 0.7271], ["Y", 0.7926, 0.8212, 0.812], ["Y", 0.0011, 0.5802, 0.8024], ["O", 0.1785, 0.1613, 0.4633], ["Y", 0.5389, 0.0366, 0.8006], ["Y", 0.982, 0.8636, 0.6225], ["O", 0.1062, 0.6328, 0.4599], ["Y", 0.0098, 0.356, 0.7398], ["O", 0.6006, 0.1441, 0.4531], ["O", 0.4871, 0.948, 0.8707], ["Y", 0.7421, 0.8411, 0.683], ["Y", 0.5049, 0.3155, 0.7757], ["Y", 0.3099, 0.0357, 0.8705], ["O", 0.3406, 0.9347, 0.8101], ["O", 0.3121, 0.8887, 0.5624], ["Y", 0.4751, 0.7473, 0.7259], ["O", 0.3995, 0.4619, 0.8002], ["O", 0.0452, 0.9874, 0.4879], ["O", 0.4049, 0.5895, 0.7032], ["O", 0.4797, 0.4407, 0.8959], ["O", 0.2389, 0.3338, 0.8777], ["O", 0.4299, 0.9801, 0.4829], ["Y", 0.1515, 0.4734, 0.6253], ["O", 0.8608, 0.8635, 0.9802], ["Y", 0.3252, 0.4975, 0.858]]}, "definitions": "The barrier for holes is the channel's valence edge less the insulator's, and that for electrons is the insulator's conduction edge less the channel's. By our own rule, the glass's valence edge passes over one filled level for every 20 anions, which in oxides usually puts it 0.2 to 0.7 eV under the highest, and with nitrogen can put it further. Its conduction edge passes over up to as many empty levels that are spread over fewer than ten atoms.", "run_times": ["r²SCAN and HSE06 on the channel's crystal in our DFT code (8 atoms): 44 s on 16 vCPUs (Intel Xeon).", "melt, quench and vibrations of the glass with PET-MAD, 6 runs (100 atoms): 794 to 1,457 s each on 4 vCPUs (AMD EPYC, Intel Xeon).", "r²SCAN relaxation of the glass in our DFT code, 6 runs (100 atoms): 71 to 793 s each on 16 vCPUs (AMD EPYC, Intel Xeon).", "levels of the glass in our DFT code, once with HSE06 and twice with dielectric-dependent PBE0, 6 runs (100 atoms): 268 to 374 s each on 16 vCPUs (AMD EPYC, Intel Xeon).", "melt and quench of the insulator on the channel with PET-MAD, 10 runs (224 atoms): 803 to 1,233 s each on 16 vCPUs (AMD EPYC, Intel Xeon).", "r²SCAN relaxation of the stack in our DFT code, 10 runs (224 atoms): 229 to 606 s each on 16 vCPUs (AMD EPYC, Intel Xeon)."]}